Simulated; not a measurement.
{"material": "amorphous B₀.₈Ga₀.₂O₁.₅ on GaN", "family": "amorphous insulators on GaN and silicon carbide", "design": {"channel": "GaN", "host": "B", "guest": "Ga", "share": 0.2, "nitrogen": 0}, "what": "one cell of amorphous B₀.₈Ga₀.₂O₁.₅", "formula": "Ga10B40O75", "method": "Quenched from the melt with the learned potential PET-MAD, which also gave the vibrations, and relaxed with its cell in r²SCAN (our DFT code). The gap with vibrations is from one snapshot, so its difference from the gap at rest is noisy. A gap is at Γ. It passes over one filled level for every 20 anions, and up to as many empty ones that are spread over fewer than ten atoms. The optical permittivity is from r²SCAN in VASP.", "check_against_measurements": {"summary": "Barriers for holes were compared with 18 photoemission values from three groups, mostly of simple oxides on GaN. A change of insulator within one group's values was 0.63 eV off, against 1.03 eV for predicting no change, but among the metal oxides alone it was hardly better than predicting no change. Barriers for electrons failed the same check (1.6 eV off, no better than no change), and oxynitrides, the interface's own dipole and the other properties are unchecked.", "properties": {"barrier for holes": {"bar": "missed, with an error in a change of 0.63 eV, where 0.5 was allowed and predicting no change gives 1.03", "least_change_taken_as_resolved": "0.65 eV"}}, "failed": {"barrier for electrons": "an error in a change of 1.63 eV, against a bar of 0.50 and 1.60 for predicting no change"}}, "known_limit": "Against 12 measured cases on GaN and SiC, ten of this method's conduction edges were within about 0.8 eV, as often high as low. MgO's was about 3 eV too low, and that of an oxide of Al and Ti 1.5 eV too high. So a change in the barrier for electrons between insulators was no better than predicting none.", "caveats": ["By our own rule, a cell is partly crystallised if its cations' strongest Bragg peak is over half a perfect crystal's. Glassy ones have 0.15 to 0.4 of it, and some lie between.", "The hybrid's gaps of these glasses can miss those of real films by about 2 eV either way. Silica's is 9.9 eV against a measured 8.9 (Afanas'ev and Stesmans, 2000), and MgO's barriers on GaN are 2.3 eV for holes and 0.1 for electrons, against a measured 1.2 and 2.8 (Supardan and colleagues, 2019)."], "quench_ps": 14.1, "partly_crystallised": false, "density_g_cm3": 2.155, "optical_permittivity_zz": 2.133, "gap_ev": {"r2scan": 4.685, "hse06": 5.91, "dielectric_dependent_pbe0": 8.988, "dielectric_dependent_pbe0_with_vibrations": 8.493}, "cations": {"B": {"anions_around": 3.025, "median_bond_angstrom": 1.37}, "Ga": {"anions_around": 4.4, "median_bond_angstrom": 1.89}}, "largest_force_left_ev_angstrom": 0.408, "structure_from_learned_potential": {"lattice_angstrom": [[12.46, 0.0, 0.0], [0.0, 12.46, 0.0], [0.0, 0.0, 12.46]], "sites_fractional": [["B", 0.5922, 0.0686, 0.3865], ["O", 0.7887, 0.1265, 0.6164], ["O", 0.5728, 0.9932, 0.6734], ["O", 0.0274, 0.5134, 0.5862], ["B", 0.3162, 0.8522, 0.8897], ["O", 0.9236, 0.6258, 0.3413], ["O", 0.2661, 0.444, 0.8307], ["B", 0.3361, 0.2217, 0.6774], ["O", 0.7017, 0.1802, 0.1903], ["Ga", 0.7436, 0.4119, 0.6559], ["B", 0.2516, 0.3367, 0.7991], ["O", 0.6931, 0.8743, 0.7802], ["O", 0.9454, 0.2772, 0.9767], ["B", 0.1441, 0.1901, 0.1627], ["O", 0.3535, 0.5824, 0.9163], ["B", 0.2942, 0.403, 0.2893], ["O", 0.312, 0.1603, 0.5929], ["O", 0.8874, 0.401, 0.6508], ["O", 0.3979, 0.3465, 0.0171], ["O", 0.7743, 0.3398, 0.1237], ["O", 0.3897, 0.939, 0.2908], ["B", 0.1491, 0.2712, 0.3375], ["O", 0.0602, 0.1737, 0.0883], ["Ga", 0.1169, 0.7959, 0.2871], ["O", 0.4118, 0.9352, 0.5667], ["B", 0.8354, 0.4303, 0.1184], ["O", 0.1115, 0.6471, 0.9369], ["O", 0.4743, 0.0812, 0.4029], ["B", 0.6219, 0.6205, 0.9459], ["O", 0.2249, 0.4848, 0.2649], ["B", 0.0911, 0.4443, 0.1006], ["B", 0.4794, 0.4779, 0.2328], ["O", 0.5834, 0.9799, 0.317], ["B", 0.9167, 0.7989, 0.1374], ["B", 0.7816, 0.9371, 0.8014], ["O", 0.6177, 0.5269, 0.8915], ["B", 0.9123, 0.7993, 0.7891], ["B", 0.4618, 0.746, 0.9711], ["O", 0.181, 0.4328, 0.0348], ["O", 0.0192, 0.7879, 0.3942], ["B", 0.6403, 0.4193, 0.3386], ["B", 0.75, 0.7219, 0.063], ["B", 0.8742, 0.3593, 0.9549], ["O", 0.6204, 0.4035, 0.7407], ["O", 0.222, 0.2645, 0.8751], ["B", 0.6089, 0.8958, 0.7167], ["O", 0.7093, 0.823, 0.0693], ["B", 0.9486, 0.7107, 0.4143], ["O", 0.2425, 0.2154, 0.1256], ["B", 0.7184, 0.1118, 0.1042], ["O", 0.1803, 0.6649, 0.2867], ["O", 0.6723, 0.1232, 0.4228], ["O", 0.2241, 0.8753, 0.8669], ["O", 0.4181, 0.7239, 0.0687], ["Ga", 0.2226, 0.5704, 0.981], ["O", 0.4203, 0.2084, 0.75], ["B", 0.6463, 0.5933, 0.6643], ["O", 0.5838, 0.4549, 0.2426], ["B", 0.2809, 0.9529, 0.3251], ["O", 0.0115, 0.7626, 0.1761], ["O", 0.8618, 0.4941, 0.2054], ["O", 0.868, 0.8834, 0.844], ["B", 0.9461, 0.444, 0.5714], ["O", 0.0337, 0.3558, 0.1282], ["B", 0.3889, 0.6363, 0.126], ["O", 0.7235, 0.333, 0.3068], ["B", 0.4738, 0.9909, 0.3291], ["B", 0.0516, 0.6509, 0.848], ["O", 0.703, 0.3282, 0.5387], ["O", 0.7352, 0.5655, 0.6245], ["O", 0.8528, 0.7077, 0.1109], ["O", 0.1178, 0.1912, 0.269], ["O", 0.8752, 0.8977, 0.1317], ["O", 0.2509, 0.313, 0.334], ["O", 0.973, 0.728, 0.8438], ["O", 0.674, 0.1948, 0.7594], ["O", 0.7069, 0.6352, 0.0166], ["O", 0.0708, 0.5458, 0.1315], ["O", 0.5359, 0.8241, 0.6732], ["O", 0.5676, 0.284, 0.9295], ["O", 0.2065, 0.902, 0.264], ["Ga", 0.5451, 0.2673, 0.7116], ["B", 0.9679, 0.3071, 0.4286], ["O", 0.8002, 0.3455, 0.8777], ["Ga", 0.8346, 0.4994, 0.3588], ["B", 0.766, 0.9111, 0.1082], ["B", 0.4944, 0.9203, 0.6288], ["O", 0.8764, 0.4525, 0.0187], ["O", 0.4165, 0.828, 0.9103], ["O", 0.454, 0.4575, 0.8061], ["Ga", 0.7732, 0.2004, 0.4922], ["Ga", 0.959, 0.613, 0.1919], ["O", 0.7181, 0.0038, 0.1281], ["O", 0.6985, 0.5072, 0.3891], ["O", 0.2585, 0.0137, 0.4111], ["O", 0.2672, 0.3079, 0.6961], ["O", 0.9236, 0.4144, 0.4592], ["O", 0.4009, 0.4096, 0.2687], ["O", 0.277, 0.6134, 0.1263], ["O", 0.7308, 0.1383, 0.001], ["O", 0.0625, 0.5726, 0.7678], ["B", 0.7302, 0.2845, 0.21], ["B", 0.0444, 0.5922, 0.6625], ["O", 0.5209, 0.2806, 0.57], ["O", 0.7834, 0.044, 0.7859], ["Ga", 0.3567, 0.0573, 0.5084], ["O", 0.9036, 0.2228, 0.4308], ["B", 0.5609, 0.4949, 0.7968], ["O", 0.8846, 0.7911, 0.6814], ["B", 0.0112, 0.2665, 0.0625], ["B", 0.938, 0.7359, 0.6039], ["B", 0.2217, 0.5879, 0.2278], ["B", 0.3617, 0.4973, 0.8481], ["O", 0.5605, 0.5931, 0.7181], ["O", 0.0384, 0.6961, 0.6274], ["O", 0.5513, 0.7021, 0.9302], ["O", 0.0739, 0.3137, 0.4064], ["O", 0.5645, 0.3726, 0.4118], ["B", 0.4823, 0.3161, 0.9707], ["O", 0.4579, 0.5756, 0.181], ["Ga", 0.7083, 0.2364, 0.9012], ["O", 0.8901, 0.7119, 0.508], ["B", 0.7458, 0.1182, 0.7127], ["B", 0.5906, 0.3281, 0.5043], ["Ga", 0.2541, 0.2986, 0.0095]]}, "structure_after_r2scan": {"lattice_angstrom": [[12.58, -0.558, 0.012], [-0.558, 11.468, -0.073], [0.012, -0.073, 12.468]], "sites_fractional": [["B", 0.6241, 0.0389, 0.3609], ["O", 0.7602, 0.0867, 0.631], ["O", 0.5504, 0.9661, 0.7039], ["O", 0.0017, 0.4695, 0.6326], ["B", 0.3926, 0.8219, 0.8363], ["O", 0.9223, 0.6382, 0.3388], ["O", 0.2653, 0.4205, 0.8231], ["B", 0.3146, 0.1981, 0.6836], ["O", 0.6539, 0.1747, 0.1994], ["Ga", 0.6824, 0.4855, 0.5753], ["B", 0.2343, 0.2991, 0.8162], ["O", 0.6857, 0.8395, 0.7726], ["O", 0.9501, 0.2362, 0.9944], ["B", 0.1504, 0.1855, 0.1884], ["O", 0.3396, 0.5899, 0.9152], ["B", 0.2931, 0.4201, 0.3166], ["O", 0.309, 0.1314, 0.5955], ["O", 0.822, 0.5052, 0.6145], ["O", 0.4081, 0.3555, 0.0041], ["O", 0.7851, 0.3091, 0.1363], ["O", 0.3984, 0.9456, 0.2605], ["B", 0.1456, 0.2771, 0.3636], ["O", 0.0734, 0.1506, 0.1092], ["Ga", 0.1254, 0.8342, 0.2853], ["O", 0.4381, 0.9345, 0.5399], ["B", 0.846, 0.4124, 0.1217], ["O", 0.123, 0.6771, 0.9512], ["O", 0.5179, 0.0748, 0.3777], ["B", 0.6474, 0.6183, 0.9146], ["O", 0.2274, 0.5039, 0.2897], ["B", 0.0961, 0.4408, 0.1114], ["B", 0.4811, 0.5033, 0.2556], ["O", 0.5947, 0.9482, 0.2857], ["B", 0.9377, 0.8182, 0.1249], ["B", 0.768, 0.9197, 0.8112], ["O", 0.6383, 0.5494, 0.8272], ["B", 0.9155, 0.8002, 0.7952], ["B", 0.4895, 0.7289, 0.9773], ["O", 0.1846, 0.4349, 0.0452], ["O", 0.0273, 0.8186, 0.3912], ["B", 0.6283, 0.4158, 0.3531], ["B", 0.7818, 0.7348, 0.0278], ["B", 0.8799, 0.3172, 0.9684], ["O", 0.5785, 0.4198, 0.6847], ["O", 0.2129, 0.2383, 0.9065], ["B", 0.6001, 0.8663, 0.7199], ["O", 0.7383, 0.8386, 0.0463], ["B", 0.9543, 0.7312, 0.4129], ["O", 0.2489, 0.2298, 0.1574], ["B", 0.6794, 0.1064, 0.109], ["O", 0.1907, 0.7, 0.2947], ["O", 0.7147, 0.077, 0.4048], ["O", 0.3224, 0.8415, 0.7734], ["O", 0.4279, 0.7424, 0.0654], ["Ga", 0.2212, 0.5901, 0.0001], ["O", 0.4042, 0.2249, 0.7483], ["B", 0.5548, 0.6631, 0.6419], ["O", 0.5827, 0.4775, 0.2687], ["B", 0.3038, 0.9903, 0.302], ["O", 0.0255, 0.7832, 0.1732], ["O", 0.8607, 0.4948, 0.2035], ["O", 0.8562, 0.8758, 0.8514], ["B", 0.9096, 0.4671, 0.5742], ["O", 0.0348, 0.3437, 0.1412], ["B", 0.3991, 0.6585, 0.1392], ["O", 0.7168, 0.3453, 0.3075], ["B", 0.493, 0.9826, 0.3012], ["B", 0.0624, 0.6678, 0.8617], ["O", 0.6908, 0.3023, 0.536], ["O", 0.6299, 0.6313, 0.5786], ["O", 0.8746, 0.7177, 0.0875], ["O", 0.1139, 0.1896, 0.2924], ["O", 0.9022, 0.9241, 0.1221], ["O", 0.2496, 0.3241, 0.3683], ["O", 0.9904, 0.75, 0.851], ["O", 0.6521, 0.1832, 0.7614], ["O", 0.7476, 0.6503, 0.9578], ["O", 0.0795, 0.5514, 0.1428], ["O", 0.5393, 0.7905, 0.6459], ["O", 0.5623, 0.3147, 0.8952], ["O", 0.2117, 0.9562, 0.2471], ["Ga", 0.5377, 0.2572, 0.703], ["B", 0.9674, 0.3118, 0.4525], ["O", 0.8023, 0.2938, 0.8977], ["Ga", 0.8276, 0.4932, 0.3557], ["B", 0.7956, 0.9329, 0.097], ["B", 0.492, 0.9069, 0.6203], ["O", 0.8898, 0.428, 0.0234], ["O", 0.4784, 0.8052, 0.8919], ["O", 0.4553, 0.4543, 0.8413], ["Ga", 0.7715, 0.1725, 0.5113], ["Ga", 0.9677, 0.6227, 0.1925], ["O", 0.7547, 0.0306, 0.1284], ["O", 0.698, 0.5019, 0.4203], ["O", 0.3062, 0.0588, 0.3887], ["O", 0.2239, 0.2474, 0.7178], ["O", 0.9138, 0.4225, 0.4641], ["O", 0.3993, 0.4314, 0.2952], ["O", 0.2873, 0.6314, 0.1427], ["O", 0.6368, 0.1186, 0.0128], ["O", 0.067, 0.5746, 0.7903], ["B", 0.715, 0.2757, 0.2174], ["B", 0.0334, 0.5725, 0.6867], ["O", 0.5211, 0.2016, 0.5553], ["O", 0.755, 0.0351, 0.8124], ["Ga", 0.4012, 0.0856, 0.498], ["O", 0.9086, 0.2142, 0.4745], ["B", 0.546, 0.5075, 0.7647], ["O", 0.8912, 0.7877, 0.6883], ["B", 0.0185, 0.2396, 0.0789], ["B", 0.9409, 0.7305, 0.609], ["B", 0.2293, 0.6117, 0.2452], ["B", 0.3486, 0.4919, 0.8567], ["O", 0.4962, 0.6021, 0.7159], ["O", 0.0295, 0.6746, 0.6313], ["O", 0.5628, 0.6517, 0.9742], ["O", 0.0706, 0.3281, 0.4242], ["O", 0.5538, 0.3439, 0.4164], ["B", 0.4751, 0.3654, 0.9205], ["O", 0.4679, 0.6053, 0.1988], ["Ga", 0.6703, 0.2228, 0.9099], ["O", 0.8996, 0.727, 0.508], ["B", 0.7217, 0.1021, 0.7283], ["B", 0.5869, 0.2793, 0.4968], ["Ga", 0.2707, 0.2965, 0.0288]]}, "run_times": ["r²SCAN and HSE06 on the channel's crystal in our DFT code (4 atoms): 11 s on 16 vCPUs (Intel Xeon).", "melt, quench and vibrations of the glass with PET-MAD, 6 runs (125 atoms): 2,981 to 3,086 s each on 4 vCPUs (AMD EPYC).", "r²SCAN relaxation of the glass in our DFT code, 6 runs (125 atoms): 548 to 1,232 s each on 16 vCPUs (AMD EPYC, Intel Xeon).", "levels of the glass in our DFT code, once with HSE06 and twice with dielectric-dependent PBE0, 6 runs (125 atoms): 271 to 444 s each on 16 vCPUs (AMD EPYC).", "melt and quench of the insulator on the channel with PET-MAD, 10 runs (312 atoms): 789 to 1,747 s each on 16 vCPUs (AMD EPYC, Intel Xeon).", "r²SCAN relaxation of the stack in our DFT code, 10 runs (402 atoms): 391 to 982 s each on 16 vCPUs (AMD EPYC, Intel Xeon)."]}